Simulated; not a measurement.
{"formula": "Sr2Au3Sn", "space_group": "Imm2", "property": "Bader charges", "method": {"name": "r²SCAN, with Bader's analysis of the density", "program": "our DFT code", "known_error": "In our tests on over 100 crystals, our DFT code's and VASP's mean charges of an element differed by 0.01 e in the median, and by about 0.3 e at most, in perchlorates, where our DFT code's match a calculation with all the electrons."}, "notes": ["Sites are numbered by element in the order of the structure's list, and are given only where an element's atoms differ by 0.05 e or more.", "A Bader charge is not an oxidation state: in a salt it's usually smaller, and in an alloy it also counts how the atoms share the space.", "Our own script averages the atoms' charges, and gives any maximum of the density on a bond between two like atoms of a non-metal or metalloid to those atoms.", "Electrons between the atoms, as in an electride, count as an atom's unless the density has a maximum there.", "The values leave out spin–orbit coupling."], "values": {"mean_charges_e": {"Sr": 1.46, "Au": -0.92, "Sn": -0.15}, "charges_of_unlike_sites_e": {"Au1": -0.81, "Au2": -1.0, "Au3": -0.95}, "mean_basin_volumes_Å3": {"Sr": 20.3, "Au": 31.5, "Sn": 31.6}}, "structure": {"cell": {"a": 4.452, "b": 4.45, "c": 16.838}, "sites": [["Sr", "2a", 0, 0, 0], ["Sr", "2b", 0, 0.5, 0.2679], ["Au", "2a", 0, 0, 0.4257], ["Au", "2a", 0, 0, 0.5865], ["Au", "2b", 0, 0.5, 0.8325], ["Sn", "2b", 0, 0.5, 0.6706]], "relaxed_in": "r²SCAN", "starting_structure": "a calculated one from the Alexandria database"}, "ground_state": {"method": "r²SCAN", "program": "our DFT code", "energy_above_hull_meV_per_atom": 85, "magnetic_order": "none"}, "notes_on_the_results": {"notes": ["The remaining notes are on the crystal's structure and ground state.", "Another structure of this formula, one from Alexandria in space group Pmm2, lies 50 meV per atom below the crystal."]}, "run_times": {"this_property": ["Our DFT code, r²SCAN single point with Bader charges (6 atoms, 512 k-points): 47 s on 4 vCPUs (Intel Xeon)."]}}